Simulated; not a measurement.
{"formula": "AgHg2Br5", "space_group": "Cm", "property": "orbital make-up of the electronic states", "method": {"name": "r²SCAN+rVV10, with Löwdin's projections of the states", "program": "our DFT code", "known_error": "In our tests on 61 crystals, our DFT code and VASP agreed within 0.05 eV on a centre and 1 point on a share nine times in ten, but another choice of orbitals often changes a share by 10 to 60% of itself, and typically moves a centre by 0.1 eV, or by 0.3 for an early metal's d and 0.7 for a metal's p."}, "notes": ["Our DFT code projects the states on free atoms' orbitals, made orthogonal by Löwdin's method, and our own script averages over energy, so counts and shares are approximate.", "A shell's centre is the mean energy of the middle 80% of its filled states, over all its element's atoms, and its marks are the means around their 10% and 90% points. Its count includes its share of the bonds, so a formally empty shell has one too.", "Energies are from the valence-band top, and states are counted down to −12 eV, or −17 for Hg 5d and Br 4p. A shell may have gaps between its marks, so its centre is a mean and needn't be a level. Weight in a distant band can pull a mark far out, and the centre too.", "The shares of the highest filled and the lowest empty state are means over any states that are degenerate with them. Those within 0.3 eV can differ, since a flatter band nearby can outweigh that state.", "These states are calculated without spin–orbit coupling, which would split Br 4p and Hg 5d.", "The remaining notes are on the crystal's structure and ground state.", "r²SCAN+rVV10 puts Cu's and Ag's filled d levels too high, so such a compound's gap is typically 1 to 2 eV too narrow, and can close."], "caution": "Some of these results are doubtful; see the notes after them.", "values": {"filled_shells": {"Ag 4d": {"electrons_per_atom": 9.9, "centre_eV": -2.33, "lower_mark_eV": -3.5, "upper_mark_eV": -0.8}, "Hg 5d": {"electrons_per_atom": 10.0, "centre_eV": -6.36, "lower_mark_eV": -6.9, "upper_mark_eV": -5.1}, "Br 4p": {"electrons_per_atom": 5.5, "centre_eV": -2.33, "lower_mark_eV": -4.8, "upper_mark_eV": -0.8}}, "shares_within_0.3_eV_of_the_valence_band_top_percent": {"Br 4p": 65, "Ag 4d": 29, "Hg 5d": 3, "the rest": 3}, "shares_within_0.3_eV_of_the_conduction_band_bottom_percent": {"Br 4p": 37, "Hg 5d": 2, "the rest": 60}, "shares_of_the_highest_filled_state_percent": {"Br 4p": 68, "Ag 4d": 26, "Hg 5d": 4, "the rest": 2}, "shares_of_the_lowest_empty_state_percent": {"Br 4p": 34, "Hg 5d": 3, "the rest": 63}}, "structure": {"cell": {"a": 12.139, "b": 6.061, "c": 8.487, "beta": 131.05}, "sites": [["Ag", "2a", 0, 0, 0], ["Hg", "2a", 0.185, 0, 0.5668], ["Hg", "2a", 0.6015, 0, 0.7962], ["Br", "2a", 0.1107, 0, 0.7982], ["Br", "2a", 0.2931, 0, 0.3874], ["Br", "2a", 0.4987, 0, 0.9819], ["Br", "2a", 0.7012, 0, 0.6028], ["Br", "2a", 0.8953, 0, 0.1965]], "relaxed_in": "r²SCAN+rVV10", "starting_structure": "a calculated one from the Alexandria database"}, "ground_state": {"method": "r²SCAN+rVV10", "program": "our DFT code", "energy_above_hull_meV_per_atom": 46, "magnetic_order": "none"}, "notes_on_the_results": {"notes": ["The rest of the states lies in shells that aren't named, such as most elements' outer s, or in no orbital, as between the atoms. At the conduction-band bottom it is so large that the named shells are a poor description. Most metals' empty p shells aren't projected on, so their neighbours' counts and shares take in part of that weight.", "The remaining notes are on the crystal's structure and ground state.", "The crystal's relaxation began in space group P1 with 8 atoms in the primitive cell, and ended within 0.03 Å of the higher symmetry of space group Cm.", "The crystal's strongest bonds, judged by their lengths, formed layers before its relaxation, and now form a three-dimensional network."]}, "run_times": {"this_property": ["Our DFT code, r²SCAN+rVV10 single point with density of states (8 atoms, 80 k-points, 891-point k-mesh for the density of states): 89 s on 16 vCPUs (Intel Xeon)."]}}